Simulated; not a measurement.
{"formula": "CeNi5B2", "space_group": "Immm", "property": "relaxed structure and formation energy", "method": {"name": "r²SCAN", "program": "dft", "known_error": "On alloys and other crystals with few anions or none in our tests, it missed measured formation enthalpies by 0.05 eV per atom and volumes by 1.5% on average. Its competing phases and elements may have used any of our builds. Put on one zero, their energies agreed within 0.13 meV per atom in nine of ten, but about one magnetic run in fifty ended in another state."}, "notes": ["A learned potential took the relaxation's first steps, and DFT finished it. No distortion of lower symmetry was looked for, except any that an order of spins or orbitals brings, so the crystal may be unstable against one.", "The hull is built from a list of measured and predicted phases of these elements, in the same method. Most of those were relaxed by a learned potential and then loosely by DFT, which in a few left the potential's cell as it was.", "In our tests the cohesive energies of 22 transition metals missed by 0.4 eV per atom on average, and a compound carries its elements' errors in proportion.", "The states at the Fermi level are averaged over about 0.1 eV.", "A label such as Ni1 counts that element's sites, in the structure's order.", "The formation energy is relative to fcc Ce, ferromagnetic fcc Ni and α-rhombohedral B.", "Our list of phases has no other structure of this formula, so none was compared.", "r²SCAN leaves the 4f electron of trivalent Ce at the Fermi level, which can make an insulator a metal. A partly filled 4f shell has several states in r²SCAN, and a calculation can end in one that is up to 0.1 eV per atom above the lowest."], "values": {"formation_energy_eV_per_atom": -0.39, "energy_above_hull_meV_per_atom": 39, "cohesive_energy_eV_per_atom": 5.34, "band_gap_eV": 0.0, "states_at_fermi_level_per_eV_per_atom": 0.54, "unenhanced_sommerfeld_coefficient_mJ_per_K2_per_mol_of_atoms": 1.28, "density_g_per_cm3": 8.45, "volume_Å3_per_atom": 11.19, "magnetic_order": "none", "dimensions_of_bonding": 3, "is_polar": false, "nearest_neighbours_Å": {"Ni–B": 1.99, "Ce–B": 2.82}, "neighbours": {"Ce": "4 B at 2.82 Å, 14 Ni (8 at 2.89, 2 at 3.07 and 4 at 3.12 Å) and 2 Ce at 3.45 Å [4 more B at 3.66 Å]", "Ni1": "2 B at 1.99 Å (180° apart), 8 Ni at 2.48 Å and 2 Ce at 3.07 Å", "Ni2": "3 B (1 at 2.09 and 2 at 2.19 Å), 6 Ni at 2.35 to 2.69 Å and 3 Ce (2 at 2.89 and 1 at 3.12 Å)", "B": "7 Ni (1 at 1.99, 2 at 2.09 and 4 at 2.19 Å) and 2 Ce at 2.82 Å"}, "lowest_mixture_of_other_formulas": [{"formula": "CeNi4B", "space_group": "Imma", "share_of_atoms": 0.577, "formation_energy_eV_per_atom": -0.428, "structure_is_by_analogy": true}, {"formula": "CeNi12B6", "space_group": "Cmc2_1", "share_of_atoms": 0.365, "formation_energy_eV_per_atom": -0.399, "structure_is_from": "the Materials Project"}, {"formula": "CeNiB4", "space_group": "I4/mmm", "share_of_atoms": 0.058, "formation_energy_eV_per_atom": -0.613, "structure_is_from": "the Materials Project"}], "energy_above_that_mixture_meV_per_atom": 39}, "structure": {"cell": {"a": 3.448, "b": 6.136, "c": 8.461}, "sites": [["Ce", "2a", 0, 0, 0], ["Ni", "2d", 0.5, 0, 0.5], ["Ni", "8l", 0, 0.1914, 0.3413], ["B", "4j", 0.5, 0, 0.2644]], "relaxed_in": "r²SCAN", "before_relaxation": {"source": "a calculated one from the Alexandria database", "space_group": "Immm", "cell": {"a": 3.471, "b": 6.191, "c": 8.518}, "sites": [["Ce", "2a", 0, 0, 0], ["Ni", "2d", 0.5, 0, 0.5], ["Ni", "8l", 0, 0.192, 0.3413], ["B", "4j", 0.5, 0, 0.2638]]}}, "notes_on_the_results": {"notes": ["The relaxed crystal is itself among the listed phases, one from Alexandria.", "No lower state came from starting with parallel or opposed spins."]}, "run_times": {"relaxation_and_ground_state": ["The learned potential PET-OMat, first guess at the structure, which DFT may not use (8 atoms): 9 s on 4 vCPUs (AMD EPYC).", "r²SCAN single point, 8 runs: from 6 s (8 atoms, 360 k-points, light settings) to 50 s (16 atoms, 180 k-points, spin-polarised, light settings) on 4 vCPUs, summing to 2.7 min.", "r²SCAN single point, 2 runs (8 atoms): 5 s (1,152 k-points) and 10 s (360 k-points, spin-polarised, light settings) on 16 vCPUs.", "r²SCAN relaxation (8 atoms, 432 k-points, 5 steps): 9 s on 4 vCPUs (AMD EPYC 9R45).", "r²SCAN single point with band energies (8 atoms, 576 k-points, bands at 356 k-points): 26 s on 4 vCPUs (Intel Xeon 6975P-C).", "Together these used 18 vCPU-minutes."]}}